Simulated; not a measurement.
{"formula": "SrMn2Sb2", "space_group": "P-3m1", "property": "Bader charges", "method": {"name": "r²SCAN+rVV10, with Bader's analysis of the density", "program": "our DFT code", "known_error": "In our tests on over 100 crystals, our DFT code's and VASP's mean charges of an element differed by 0.01 e in the median, and by about 0.3 e at most, in perchlorates, where our DFT code's match a calculation with all the electrons."}, "notes": ["A Bader charge is not an oxidation state: in a salt it's usually smaller, and in an alloy it also counts how the atoms share the space.", "Our own script averages the atoms' charges, and gives any maximum of the density on a bond between two like atoms of a non-metal or metalloid to those atoms.", "The values leave out spin–orbit coupling.", "The remaining notes are on the crystal's structure and ground state.", "Without a U, the gap in r²SCAN+rVV10 of a compound with moments on an open d shell can be several times too narrow.", "With spin–orbit coupling a gap in r²SCAN+rVV10 is usually too narrow, so it needn't be nearer the real one than the gap without.", "r²SCAN+rVV10 can choose the wrong magnetic order, or give one to a crystal that really has none."], "values": {"mean_charges_e": {"Sr": 1.42, "Mn": 0.73, "Sb": -1.44}, "mean_basin_volumes_Å3": {"Sr": 20.4, "Mn": 17.2, "Sb": 42.0}}, "structure": {"cell": {"a": 4.563, "c": 7.708}, "sites": [["Sr", "1a", 0, 0, 0], ["Mn", "2d", "1/3", "2/3", 0.3828], ["Sb", "2d", "1/3", "2/3", 0.7342]], "relaxed_in": "r²SCAN+rVV10", "starting_structure": "a calculated one from the Materials Project"}, "ground_state": {"method": "r²SCAN+rVV10", "program": "our DFT code", "energy_above_hull_meV_per_atom": 0, "magnetic_order": "antiferromagnetic"}, "run_times": {"this_property": ["Our DFT code, r²SCAN+rVV10 single point with Bader charges (5 atoms, 384 k-points, spin-polarised): 40 s on 4 vCPUs (AMD EPYC)."]}}